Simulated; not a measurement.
{"formula": "Cd4Be3Si3O12Te", "space_group": "P-43n", "property": "band gap", "method": {"name": "HSE06, without phonons or spin–orbit coupling, but for the values that name the coupling", "program": "dft", "known_error": "In our tests on crystals other than halides to which it gave 4 to 6 eV, HSE06 missed 14 measured band gaps by 0.4 eV on average, nearly always too narrow, and 28 edges of absorption by as much, either way."}, "notes": ["The change that spin–orbit coupling makes to the gap is from HSE06 made self-consistent with it.", "HSE06's band edges weren't searched for again with the coupling, so its gap with that may really be narrower."], "caution": "The crystal's structure or ground state is in some doubt; see the notes after the results.", "values": {"band_gap_eV": 4.25, "gap_type": "indirect, but nearly direct", "valence_top_at": "R", "conduction_bottom_at": "Γ", "least_direct_gap_eV": 4.27, "least_direct_gap_at": "Γ", "band_gap_with_spin_orbit_eV": 4.11, "least_direct_gap_with_spin_orbit_eV": 4.12}, "structure": {"cell": {"a": 8.591}, "sites": [["Cd", "8e", 0.1857, 0.1857, 0.1857], ["Be", "6c", 0.25, 0.5, 0], ["Si", "6d", 0.25, 0, 0.5], ["O", "24i", 0.0626, 0.3538, 0.6464], ["Te", "2a", 0, 0, 0]], "relaxed_in": "r²SCAN", "starting_structure": "a calculated one from the Materials Project"}, "ground_state": {"method": "r²SCAN", "program": "dft", "energy_above_hull_meV_per_atom": 0, "band_gap_eV": 3.47, "band_gap_with_spin_orbit_eV": 3.36, "magnetic_order": "none"}, "notes_on_the_results": {"notes": ["The remaining notes are on the crystal's structure and ground state.", "The ground state's band edges weren't searched for again with spin–orbit coupling, so its gap with that may be too wide."]}, "run_times": {"this_property": ["HSE06 single point with band energies (46 atoms, 3×3×3 k-mesh, bands at 3 k-points): 56 s on 32 vCPUs (AMD EPYC).", "HSE06 single point (46 atoms, 2×2×2 k-mesh): 28 s on 16 vCPUs (AMD EPYC).", "HSE06+SOC single point (46 atoms, 2×2×2 k-mesh): 97 s on 32 vCPUs (AMD EPYC).", "Together these used 89 vCPU-minutes."]}}